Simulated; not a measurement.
{"property": "capture of carriers at a defect's level", "host": "4H-SiC", "formula": "SiC", "space_group": "P6_3mc", "defect": "F on a site of C next to Sc on a site of Si", "symbol": "F_C–Sc_Si", "level": "(+2/+1)", "lies_on": "the hexagonal site of C and the quasi-cubic site of Si", "series": ["Capture at the levels of F_C–Sc_Si in 4H-SiC", "Capture at the (+2/+1) level of F_C in 4H-SiC, alone and with a neighbouring defect", "Capture at the (+2/+1) level of Sc_Si in 4H-SiC, alone and with a neighbouring defect"], "method": "Every value is calculated by DFT, and not measured, in our plane-wave PAW DFT code. Each is under its method's name: the screened hybrid HSE06; DD-r²SCAN, which is r²SCAN with a share of 1/ε∞ = 0.151 of unscreened exact exchange; the middle-range hybrid HISS; or plain r²SCAN, whose gap is too narrow. The cell has 160 sites, on r²SCAN's lattice, with a shifted 2×2×2 k-mesh and smooth cutoffs centred on 510 eV (HSE06 and HISS) and 570 eV (DD-r²SCAN and r²SCAN). Each charge's start came from a search of many sites, shapes and spins in r²SCAN and HSE06, on an earlier build. HSE06 relaxed those starts. To find two states that a downhill path joins, one charge's structure is then given the other charge and relaxed. Each method relaxed both states at those spins, and followed each along the line through the minima, with closed shells kept unpolarised. Lower electronic states were searched for at both minima's structures, and not at the other points. The points take a looser SCF tolerance than the default, which moved a test's energy by under 0.2 meV. Where the carrier leaves its orbital on the defect, the difference of the two curves is extended as a straight line. Levels have Kumagai and Oba's correction (Phys. Rev. B 89, 195205), and count from that method's own band edges. The ions beyond the cell are added, as a second vibration that a point charge displaces, to the relaxation energies, Huang–Rhys factors, light, barriers and cross-sections. Cross-sections follow Alkauskas, Yan and Van de Walle (Phys. Rev. B 90, 075202), on each method's anharmonic curves. All take HSE06's electron–phonon coupling with the bands within 26 meV of the edge, uncorrected for the cell's charge, and a point charge's Sommerfeld factor at HSE06's harmonic mean mass. That analysis is by our own code. There is no spin–orbit coupling, dispersion term, vibrational entropy or narrowing of the gap by vibrations.", "lab_check": {"result": "This kind missed most of the marks that were set before it was compared with measurements. Only its levels passed. The figures are HSE06's, mostly for Si, Ge and GaN, and no gate oxide or silicon nitride was checked.", "levels": "Passed in HSE06 and DD-r²SCAN, and missed in the other two. 55 of 57 were found, and missed by 0.13 eV on average (10% of the gap), and by up to 0.67. DD-r²SCAN's missed by 0.13, HISS's by 0.18 and r²SCAN's by 0.28. Differences within a host missed by 0.14 eV, which is 90% of their mean size, though those over 0.2 eV had the right sign in 93% of pairs. The only three in oxides (Ga₂O₃ and ZnO) were all about 0.4 eV too shallow (34 to 71% of their depth). HSE06's gaps of GaN and AlN are 8% too narrow, and the other hybrids' 5 to 16% too wide. Oxides' gaps may be further off.", "relaxation_energies": "Missed. 20 were too large by 0.17 eV on average (53% of the measured mean), as an offset and not a factor, and the other hybrids' were larger still. In GaN about 0.07 eV of that comes from how the measured ones are defined. Changes within a host were good to 28%, and those over 0.1 eV had the right sign in 96% of pairs. Ten phonon energies were 37% too low, largely as they leave out the ions beyond the cell.", "light": "Missed. All 16 energies were too low, by 0.45 eV on average (17%; DD-r²SCAN's missed by 12% and HISS's by 11%) and by up to 1.3 in ZnO, though changes over 0.2 eV within a host all had the right sign. Ten widths in GaN were within 11% on average, but their order was unreliable.", "cross_sections": "Missed badly. 30 of 44 got a value. The 16 that release under three times their relaxation energy were off by a median factor of 10, and by up to 10⁵. The other 14 were off by a median factor of about 6,000, and by up to 10¹⁰ or more, nearly all too low, as were all 7 at attractive centres.", "barriers": "Missed. The cross-sections' own had a value for only 11, which missed by 0.02 eV on average, or as much as their size. Of the 16 classical barriers on the curves, 8 were under 0.1 eV, and the rest were 0.12 to 2.3 eV. So a high barrier or a small cross-section here doesn't show that the real capture is slow."}, "known_error": "A random sample, of 69 levels of 25 defects, was repeated in HSE06 in a cell about twice as large, at one k-point. In gaps over 2 eV the levels moved by 0.3% of the gap on average, the relaxation energies by 1.5% of their mean and the barriers by 5% of theirs. In narrower gaps those were 1.3%, 7% and 27%, the last mostly in a few cases. Cross-sections typically moved under twofold, but at worst by over 10⁵ (in Ge). By the later, fuller set of those repeats, about one in nine distances between the minima, and one in seven Huang–Rhys factors, moved by 10% or more. Searching 26 crossings in all coordinates changed their barriers by about 20% of their mean, and lowered 5 by over 0.1 eV. In a small cell, VASP's HSE06 repeated 172 sums of the two relaxation energies to 0.3% of their mean in the wider gaps, and to 0.5% in the narrower. In one more it ended in another electronic state, and was 55% higher. A barrier that rests on an extended curve is rough. Searching 61 defects again, with three times the random moves, found a lower state at 7 of their 183 stable charges (4%).", "definitions": "Q is the mass-weighted distance along the straight line from the higher charge's minimum (x = 0) to the lower's (x = 1). A charge's relaxation energy is its energy at the other's structure above its own minimum. Its phonon energy is from the cell's curvature along Q about that minimum, and its Huang–Rhys factor counts the phonons in its relaxation. A barrier on the curves is the least classical energy at which the two states meet, with the carrier at its band's edge. Tunnelling or a crossing off the line can make a real activation energy far lower, and a repulsive centre's field adds to it. Marcus's is (released − λ)²/4λ, for the mean relaxation energy λ, where the two are within twofold. A capture is inverted if it releases more than the final charge's relaxation energy. Light's energies are vertical ones, between the level and that band's edge. They're given where they lie in the gap and both charges keep the carrier on the defect, and don't show that it glows. A width is at half height, for a Gaussian. It takes one vibration along the line for all those in the cell, and so is narrower than they would give wherever soft and stiff ones both take part. A cross-section is for direct capture by many phonons alone, into one final structure, and is the coefficient over √(3kT/m), with the density-of-states mass. It leaves out capture through excited or hydrogen-like states, other vibrations, Auger capture and light, so a real one can be far larger. The carrier is taken to be in its band, though many oxides trap holes by themselves. A host's atom between the sites, with an empty site beside it, has sometimes just swung aside by about 1 Å, with its bonds whole. A small v is a vacancy.", "notes_with_values_in_HSE06_unless_they_name_another_method": ["Some of these results are doubtful; see the notes after them."], "band_gap_eV": {"HSE06": 3.14, "DD-r²SCAN": 3.5, "HISS": 3.68, "r²SCAN": 2.61}, "level_above_valence_band_eV": {"HSE06": 1.47, "DD-r²SCAN": 1.53, "HISS": 1.76, "r²SCAN": 1.03}, "distance_between_the_minima_u½Å": {"HSE06": 2.6, "DD-r²SCAN": 2.67, "HISS": 2.67, "r²SCAN": 2.62}, "longest_move_of_an_atom_Å": {"HSE06": 0.48, "DD-r²SCAN": 0.49, "HISS": 0.49, "r²SCAN": 0.48}, "part_of_each_relaxation_energy_from_ions_beyond_the_cell_eV": 0.09, "states": [{"charge": 2, "net_spin_μB": 0, "structure_in_HSE06": "One F lies 0.37 Å from a 4-fold site of C, with 3 Si at 1.88 to 2.36 Å and 1 Sc at 2.08 Å. One Sc lies on a 4-fold site of Si, with 1 F at 2.08 Å and 3 C at 2.08 to 2.13 Å. Those two atoms are 2.08 Å apart.", "relaxation_energy_eV": {"HSE06": 0.99, "DD-r²SCAN": 1.03, "HISS": 1.13, "r²SCAN": 0.92}, "phonon_energy_meV": {"HSE06": 34, "DD-r²SCAN": 34, "HISS": 36, "r²SCAN": 33}, "Huang_Rhys_factor": {"HSE06": 27.0, "DD-r²SCAN": 28.0, "HISS": 30.0, "r²SCAN": 26.0}}, {"charge": 1, "net_spin_μB": 1, "structure_in_HSE06": "One F lies 0.66 Å from a 4-fold site of C, with 2 Si at 1.88 to 1.89 Å and 1 Sc at 2.12 Å. One Sc lies on a 4-fold site of Si, with 4 C at 2.08 to 2.94 Å and 1 F at 2.12 Å. Those two atoms are 2.12 Å apart.", "relaxation_energy_eV": {"HSE06": 0.61, "DD-r²SCAN": 0.7, "HISS": 0.75, "r²SCAN": 0.6}, "phonon_energy_meV": {"HSE06": 37, "DD-r²SCAN": 39, "HISS": 40, "r²SCAN": 37}, "Huang_Rhys_factor": {"HSE06": 15.0, "DD-r²SCAN": 17.0, "HISS": 17.0, "r²SCAN": 15.0}}], "electron_capture": {"reaction": "F_C–Sc_Si(+2) + e⁻ → F_C–Sc_Si(+1)", "centre": "attractive", "energy_released_eV": {"HSE06": 1.67, "DD-r²SCAN": 1.98, "HISS": 1.92, "r²SCAN": 1.58}, "barrier_rests_on_an_extended_curve_in": "DD-r²SCAN and HISS", "barrier_on_the_curves_eV": {"HSE06": "not found, as the level stops moving", "DD-r²SCAN": "1.0 to 2.3, by where the extension begins", "HISS": "0.8 to 1.9, by where the extension begins", "r²SCAN": "not found, as the level stops moving"}, "Marcus's_barrier_eV": {"HSE06": 0.24, "DD-r²SCAN": 0.36, "HISS": 0.25, "r²SCAN": 0.22}, "emitted_light_eV": {"HSE06": 1.06, "DD-r²SCAN": 1.27, "HISS": 1.17, "r²SCAN": 0.98}, "its_width_at_0_K_eV": {"HSE06": 0.27, "DD-r²SCAN": 0.28, "HISS": 0.28, "r²SCAN": 0.27}, "absorbed_light_that_frees_the_carrier_eV": {"HSE06": 2.66, "DD-r²SCAN": 3.0, "HISS": 3.05, "r²SCAN": 2.5}, "no_cross_section": "The curves give none."}, "hole_capture": {"reaction": "F_C–Sc_Si(+1) + h⁺ → F_C–Sc_Si(+2)", "centre": "repulsive", "energy_released_eV": {"HSE06": 1.47, "DD-r²SCAN": 1.53, "HISS": 1.76, "r²SCAN": 1.03}, "barrier_on_the_curves_eV": {"HSE06": 0.08, "DD-r²SCAN": 0.09, "r²SCAN": 0.0}, "Marcus's_barrier_eV": {"HSE06": 0.14, "DD-r²SCAN": 0.13, "HISS": 0.18, "r²SCAN": 0.02}, "emitted_light_eV": {"HSE06": 0.49, "DD-r²SCAN": 0.5, "HISS": 0.63, "r²SCAN": 0.11}, "its_width_at_0_K_eV": {"HISS": 0.49}, "absorbed_light_that_frees_the_carrier_eV": {"HSE06": 2.08, "DD-r²SCAN": 2.23, "HISS": 2.51, "r²SCAN": 1.63}, "doubts_on_the_cross_section": "With the coupling at F_C–Sc_Si(+1) instead, HSE06 gives 9.5e-22 cm².", "direct_multiphonon_cross_section_at_300_K_cm²": {"HSE06": 3.2e-19, "DD-r²SCAN": 2.9e-19, "HISS": 1.2e-19, "r²SCAN": 2.2e-18}, "its_range_among_the_hybrids_in_decades": 0.4, "in_HSE06": {"coupling_eV_per_u½Å": 0.0063, "coupling_taken_at": "F_C–Sc_Si(+2)", "Sommerfeld_factor_at_300_K": 0.0028, "coefficient_at_300_K_cm³_per_s": 2.9e-12, "cross_section_cm²": {"150 K": 3.7e-20, "450 K": 1e-18}, "its_activation_energy_near_300_K_eV": 0.08}}, "agreement_between_methods": {"the_level_lies": {"in the gap's lower half": "HSE06, DD-r²SCAN, HISS and r²SCAN"}, "the_electron's_capture_is": {"inverted": "HSE06, DD-r²SCAN, HISS and r²SCAN"}, "the_hole's_capture_is": {"inverted": "HSE06, DD-r²SCAN, HISS and r²SCAN"}, "range_of_λ_among_the_hybrids_as_percent_of_its_mean": 17}, "atoms_in_HSE06": {"orbital_that_takes_the_carrier": "By Löwdin's projections at x = 0.5 and one k-point, which can make like atoms differ, it has 47% on Si3 (mostly p), 6% on Sc1 (mostly d) and 5% on C4 (mostly p), and 10% on the half of the atoms that is furthest from the defect.", "bonds_and_near_distances_that_change_most_Å_from_+2_to_+1": ["Si2–F1 2.267 → 1.889", "Si4–C4 1.988 → 1.902", "C3–Sc1 2.130 → 2.195", "Si3–C5 1.801 → 1.856", "Si3–C6 1.803 → 1.856", "Si3–C4 1.809 → 1.852"], "columns": "atom | place at x = 0, in Å from the defect's middle | move to x = 1, in Å | moments at x = 0 and 1, in μB | Bader charges likewise", "nearest_atoms": ["F1 | 0.92 0.43 -0.24 | 0.05 0.21 0.43 | 0.00 0.07 | -0.92 -0.97", "Sc1 | -0.92 -0.43 0.24 | 0.05 0.02 -0.11 | 0.00 0.11 | 1.83 1.81", "Si1 | 2.34 -0.59 0.45 | 0.02 0.01 0.05 | 0.00 0.01 | 2.91 2.90", "C1 | -2.69 0.49 -0.33 | 0.01 0.00 -0.02 | 0.00 0.00 | -2.74 -2.74", "C2 | -0.99 -2.43 -0.32 | 0.00 -0.01 -0.02 | 0.00 0.00 | -2.73 -2.74", "C3 | -0.98 -0.48 2.37 | 0.02 0.01 -0.05 | 0.00 0.01 | -2.74 -2.74", "Si2 | 0.57 2.55 0.49 | 0.03 -0.08 0.00 | 0.00 0.01 | 2.80 2.89", "Si3 | 0.57 0.41 -2.57 | -0.06 -0.02 0.15 | 0.00 0.38 | 2.78 2.20", "C4 | -0.99 -0.48 -2.73 | -0.06 -0.04 -0.09 | 0.00 0.07 | -2.83 -2.85", "C5 | 2.11 -0.49 -2.81 | -0.01 0.00 -0.01 | 0.00 0.04 | -2.86 -2.86", "C6 | 0.56 2.20 -2.80 | -0.01 0.00 -0.02 | 0.00 0.04 | -2.86 -2.86", "Si4 | -1.00 -0.49 -4.71 | -0.01 -0.01 0.00 | 0.00 0.03 | 2.83 2.86"]}, "curves_in_HSE06": {"columns": "x | Q in u½Å | the cell's energy in eV above its own minimum, of F_C–Sc_Si(+2) | of F_C–Sc_Si(+1). Brackets mark a point that the curve leaves out, as one charge's electrons are changing their state there or before it, and a dash one that wasn't obtained.", "points": ["-1.52 | -3.95 | 2.615 | –", "-1.14 | -2.96 | 1.416 | –", "-0.77 | -2.00 | 0.617 | (1.130)", "-0.39 | -1.02 | 0.151 | 0.722", "0.00 | 0.00 | 0.000 | 0.518", "0.25 | 0.65 | 0.058 | 0.375", "0.50 | 1.30 | 0.229 | 0.208", "0.75 | 1.95 | 0.508 | 0.062", "1.00 | 2.60 | 0.901 | 0.000", "1.39 | 3.62 | 1.767 | 0.203", "1.66 | 4.31 | 2.560 | 0.628", "1.95 | 5.07 | 3.635 | 1.424", "2.24 | 5.83 | (4.928) | 2.619"]}, "host_crystal": {"primitive_cell_Å": ["3.0779 0.0000 0.0000", "-1.5390 2.6655 0.0000", "0.0000 0.0000 10.0772"], "supercell_matrix": [[0, 4, 0], [2, -1, -1], [-5, -2, 0]], "nearest_image_Å": 12.3, "means_over_directions_in_r²SCAN": {"optical_permittivity": 6.64, "static_permittivity": 10.0, "mean_longitudinal_optical_phonon_meV": 121}, "masses_of_one_band_and_valley_in_HSE06": {"electron": {"density_of_states": 0.35, "harmonic_mean": 0.34}, "hole": {"density_of_states": 1.6, "harmonic_mean": 0.68}}}, "notes_on_the_results": {"notes_with_values_in_HSE06_unless_they_name_another_method": ["In HSE06 and r²SCAN the level stops moving along the line before it reaches the conduction band. An excited state, which an extended curve may follow, or other motions could still take it there, so this doesn't show that electrons are captured slowly.", "In HSE06 and r²SCAN the carrier moves to other atoms on the way to the conduction band, and the curves follow it. Its first orbital might still reach the band."]}, "run_times": ["HSE06 relaxation and search for lower electronic states in our DFT code, 3 runs (160 atoms): 27 to 37 s each on one H100.", "HSE06 in our DFT code: both charges' relaxations, the points of both curves, and the searches for lower electronic states (160 atoms): 203 s on one H100.", "HSE06 relaxation of the perfect supercell, and band edges in the primitive cell, in our DFT code (160 atoms): 17 s on one H200.", "HSE06 electron–phonon couplings with the band edges in our DFT code (160 atoms): 137 s on one H100.", "DD-r²SCAN in our DFT code: both charges' relaxations, the points of both curves, and the searches for lower electronic states (160 atoms): 305 s on one H100.", "DD-r²SCAN relaxation of the perfect supercell, and band edges in the primitive cell, in our DFT code (160 atoms): 17 s on one H200.", "HISS in our DFT code: both charges' relaxations, the points of both curves, and the searches for lower electronic states (160 atoms): 258 s on one H100.", "HISS relaxation of the perfect supercell, and band edges in the primitive cell, in our DFT code (160 atoms): 24 s on one H200.", "r²SCAN in our DFT code: both charges' relaxations, the points of both curves, and the searches for lower electronic states (160 atoms): 1,532 s on 32 vCPUs (AMD EPYC 9755).", "r²SCAN relaxation of the perfect supercell, and band edges in the primitive cell, in our DFT code (160 atoms): 28 s on 32 vCPUs (AMD EPYC)."]}